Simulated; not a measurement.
{"formula": "LiAlP2S6", "space_group": "C2/c", "property": "refractive index and optical absorption", "method": {"name": "r²SCAN+rVV10 by independent particles, moved to HSE06's gap, without excitons, local fields, phonons or spin–orbit coupling", "program": "dft", "known_error": "In our tests on 54 crystals with direct gaps over 1.2 eV, it missed the refractive index measured below the gap by 3% on average, while Abbe numbers were about a quarter too high, and absorption near the edge was often only half the measured."}, "notes": ["Local fields would lower the index and the absorption most for light polarised perpendicular to its layers. In our tests on four layered semiconductors, that index less the one within the layers was 0.2 to 0.6 too high, so a large birefringence may be half the real one, and a small one many times too small or of the wrong sign.", "The onsets share the error of HSE06's gap. In our tests on 150 semiconductors to which it gave 1 to 4 eV, HSE06 missed the measured gap by 0.3 eV on average, and was up to about 1 eV too narrow in ionic ones.", "Coordinates of k are in the reciprocal axes of the conventional cell.", "The remaining notes are on the crystal's structure and ground state.", "A real form can lie above another if it is made at high pressure or temperature. DFT can also misrank two forms, as r²SCAN puts rutile above anatase, and hcp Co above bcc.", "The gap in r²SCAN+rVV10 is typically 20 to 30% too narrow, by our tests."], "caution": "The crystal's structure or ground state is in some doubt; see the notes after the results.", "structure": {"cell": {"a": 6.762, "b": 10.319, "c": 11.771, "beta": 94.5}, "sites": [["Li", "4e", 0, 0.1514, 0.25], ["Al", "4e", 0, 0.5162, 0.25], ["P", "8f", 0.1501, 0.1625, 0.7194], ["S", "8f", 0.1509, 0.3304, 0.6283], ["S", "8f", 0.1562, 0.3456, 0.14], ["S", "8f", 0.1946, 0.0036, 0.624]], "relaxed_in": "r²SCAN+rVV10", "starting_structure": "a calculated one from the Materials Project"}, "values": {"refractive_index_at_long_wavelengths": 2.31, "electronic_permittivity": 5.34, "refractive_index_at_589_nm": 2.4, "refractive_index_at_589_nm_by_polarisation": {"at 39° from c": 2.3, "at 43° from a": 2.39, "along b": 2.52}, "birefringence_at_long_wavelengths": 0.194, "birefringence_at_589_nm": 0.221, "abbe_number": 19, "onset_of_direct_absorption_at_1_per_μm_eV": 4.0, "onset_above_band_gap_eV": 0.31, "onset_of_direct_absorption_at_10_per_μm_eV": 4.38, "direct_absorption_at_589_nm_per_μm": 0, "efficiency_of_an_ideal_solar_cell_0.5_μm_thick_by_direct_absorption_percent": 0.0}, "ground_state": {"method": "r²SCAN+rVV10", "program": "dft", "energy_above_hull_meV_per_atom": 7, "magnetic_order": "none"}, "notes_on_the_results": {"notes": ["Every transition is moved up by 0.64 eV, which makes the least direct gap 3.85 eV, as in HSE06. The band gap in HSE06 is 3.68 eV, and without phonons nothing is absorbed between the two.", "The transition across r²SCAN+rVV10's least direct gap, at a point near k = (0.63, 0, −0.15), is weak: its Kane energy 2|p|²/m is 0.05 eV, as a mean over polarisations. The first transition at that point whose mean Kane energy is 1 eV or more lies 0.98 eV higher.", "Some polarisation reaches 1 per μm at 3.97 eV, and at 4.06 eV all of them do, a spread of 0.10 eV. The first polarisation lies along b and the last along c, 90° apart.", "Up to 11 eV, the mean ε₂, smoothed, has peaks of 8.3 at 5.7 eV and 9.6 at 9.1 eV.", "The remaining notes are on the crystal's structure and ground state.", "The crystal lies 7 meV per atom above another structure of this formula, one from our own calculations in space group C2."]}, "run_times": {"this_property": ["HSE06 single point with band energies (20 atoms, 18 k-points, bands at 6 k-points): 24 s on 16 vCPUs (AMD EPYC).", "r²SCAN+rVV10 single point with independent-particle optics (20 atoms, 42 k-points, 79 empty bands): 5.8 min on 4 vCPUs (AMD EPYC).", "r²SCAN+rVV10 single point with independent-particle optics (20 atoms, 42 k-points, 1 k-point for the optics, 37 empty bands): 12 s on 16 vCPUs (AMD EPYC).", "Together these used 33 vCPU-minutes."]}}